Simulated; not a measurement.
{"subject": "A step of wet etching: the Ge–O bond of Ge(OH)₃–OGe(OH)₃, attacked in water by water, with 6 further water molecules", "context": "The cluster is a free molecule that stands for one site of GeO₂, with no lattice to hold it. The etchant is met in rinses and every aqueous bath. Clusters and etchants are crossed systematically, so this needn't be a workable etch, and one step's rate isn't a film's etch rate.", "cluster_smiles": "[OH][Ge]([OH])([OH])[O:2][Ge:1]([OH])([OH])[OH]", "etchant_smiles": "[OH2:3]", "numbered_atoms": "1 is the centre, 2 leaves it, and 3 or an atom like it attacks. Protons on N, O, S and halogens are free to move, so the names are of the starting forms.", "total_charge": 0, "method": {"search": "A learned potential (OrbMol-v2), with a correction for the solvent that we fitted to DFT, searched at random for the complexes, intermediates and saddles, with protons passing directly or by way of the other molecules. It kept only paths on which the named etchant breaks the named bond, though a water may bind the centre too, and which leave the cluster's other bonds whole. So an attack by another of the molecules, on another bond or on a capping group may be faster. Most of that search ran on a quicker network that we taught to copy the potential, which then refined the lowest. All structures are closed shells, so no path by way of radicals, or of the solid's own electrons and holes, was searched.", "structures_and_vibrations": "B3LYP-D4 in PySCF, in a C-PCM continuum of water with SMD's radii (but at least 2 Å for metals), then converged the lowest candidates, followed each saddle downhill to both its ends by relaxations in short steps, and gave the vibrations, by differences of its forces. Its basis is def2-SVP on H to F, and def2-TZVP on heavier atoms without the main groups' f functions, with diffuse functions on N, chalcogens and halogens. Every structure, vibration and energy here is from DFT or beyond. ", "energies": "Final energies are single points by PySCF, in the def2-TZVPD basis with density fitting, in SMD's continuum of water at 25 °C, with SMD18's radii for Br and I and at least 2 Å for each metal. Elements past Kr have def2's scalar-relativistic core potentials, and there is no other relativity, no spin–orbit coupling and no counterpoise correction. The second continuum is C-PCM, with 1.2 times the van der Waals radii (1.32 Å for H, and at least 2.4 Å for metals) and no surface tensions. The values in a vacuum are on the same structures. There most ions with two or more negative charges don't bind their last electrons, which only the basis holds in. CCSD(T) is a composite estimate of its basis limit in a vacuum, with ωB97M-V's solvation energy added: Hartree–Fock in quadruple zeta, MP2's correlation extrapolated from triple and quadruple zeta (both by PySCF), and Psi4's DLPNO-CCSD(T) less its local MP2 in triple zeta, with its normal cut-offs, but for a tight one on pairs and looser ones on triples. The bases are jun-cc-pV(n+d)Z for H, B to F and Al to Cl, cc-pwCVnZ for the d block, and aug-cc-pwCVnZ less its highest diffuse shell for the heavier p block, with core potentials from Cu on. The d block's outer cores and the heavier p block's d shells are correlated, and other cores are frozen. On 14 small reactions of ours, the local approximation was 0.014 eV (0.6% of their mean size) from canonical CCSD(T) on average, and at most 0.04 eV (3%), and bound every complex a little too weakly.", "charges_and_bond_orders": "Charges, Wiberg's bond orders (both in intrinsic atomic orbitals) and frontier levels are ωB97M-V's in SMD. Atoms are numbered by their lines in that point's own structure, and angles are in degrees.", "free_energies": "A free energy adds to each method's energy the zero-point and thermal terms of a rigid rotor and harmonic oscillator, with Grimme's free-rotor entropy for soft modes, at 1 mol/L. Each state is the lowest arrangement that was found for it, with no symmetry number or entropy of conformers, so values are for one bond. Changes of conformer and of hydrogen bonds, the moves of protons away from an intermediate's centre or within the reactants' and products' complexes, and a metal's uptake of water are all taken to be fast.", "barriers_and_rates": "The barrier is the largest rise in free energy along the path, from the separate reactants, their complex, or any intermediate that is reached before that rise's top. B3LYP-D4, with estimated thermal terms, judges which minima off the path are so reached. But where such a minimum seemed deep enough to raise the barrier, and its way in lay within about 30 kJ/mol of that top, ωB97M-V at 25 °C settles it for all methods. Every method's barrier is along the path that is lowest by ωB97M-V, which needn't be its own lowest. Rates are Eyring's, with no tunnelling or recrossing. The continuum is that of pure water at 25 °C at every temperature, which is a rough stand-in for a hot or concentrated bath, and its own entropy is counted in the energy. Bringing molecules together costs a gas's entropy here, so a barrier from the separate reactants probably grows too fast with temperature, by roughly 15 kJ/mol in 100 K, and these rates give no reliable activation energy."}, "known_errors": "These calculations missed their check against measurements, in every method. On 31 measured rates of molecules in water, ωB97M-V's barriers are 13 kJ/mol (17%) off on average, which is over a hundredfold in rate. It orders 49 of 53 clearly different pairs of molecules' rates rightly, but its differences are about as far off as the measured ones are large. Against 19 etch rates of Si, Ge and their compounds, each taken as one site's barrier, it's 27 kJ/mol (30%) off, and orders only 16 of 21 clear pairs rightly, so it doesn't predict selectivities. Its 22 activation energies are 30 kJ/mol (51%) too low on average. No molecule tested an oxidation, fluoride's attack on Si, or any bond of Si or Ge but Si–O, and nothing tested HfO₂, ZrO₂, a low-k film or any III–V compound but AlN. In our own tests, three new searches in place of the one, with an earlier and less thorough way of following them up, moved 102 barriers by 4 kJ/mol (6%) on average, 13 of them by over 10, and by at most 26. Converging and vibrating the structures again in a triple-zeta basis on every atom moved 21 smaller cases' barriers by 1.2 kJ/mol (1.4%) on average, and by at most 4. The forces leave out the grid's response. Adding it, on a finer grid, moved 34 structures' free energies by 0.3 kJ/mol on average (0.4% of a typical barrier), and by at most 3.", "separate_reactants": {"about": "The zero of every level is the cluster alone at 1 mol/L, and the etchant together with its waters at 7.9 mol/L, which is pure water's 55.3 shared among such clusters, each in the continuum.", "cluster": {"centre": "Ge6", "centre's_charge": 1.8, "centre's_neighbours": [{"atoms": "Ge6–O5", "group": "O(Ge), which leaves", "length_ang": 1.78, "bond_order": 0.73, "charge": -0.94, "hydrogen_bonds_accepted": 0}, {"atoms": "Ge6–O7", "group": "OH", "length_ang": 1.769, "bond_order": 0.79, "charge": -0.87, "hydrogen_bonds_accepted": 0, "angle_from_the_leaving_atom": 110}, {"atoms": "Ge6–O8", "group": "OH", "length_ang": 1.774, "bond_order": 0.78, "charge": -0.88, "hydrogen_bonds_accepted": 0, "angle_from_the_leaving_atom": 110}, {"atoms": "Ge6–O9", "group": "OH", "length_ang": 1.768, "bond_order": 0.79, "charge": -0.87, "hydrogen_bonds_accepted": 0, "angle_from_the_leaving_atom": 111}], "highest_filled_eV": -11.494, "lowest_empty_eV": 0.254}, "etchant_with_its_waters": {"molecules": "7 H₂O", "highest_filled_eV": -11.264}}, "mechanism": "associative: the centre takes a new group, and the bond breaks afterwards", "lowest_path_found": [{"point": "the reactants' complex", "molecules": "Ge₂H₆O₇ + 7 H₂O", "free_energy_at_25_C_kJ_per_mol": {"ωB97M-V": 0.9, "PBE0-D3(BJ)": -7.2, "r²SCAN-D4": -9.9, "LC-ωPBE-D3(BJ)": 2.6, "ωB97M-V in C-PCM": 5.3}, "energy_without_thermal_terms_by_ωB97M-V_kJ_per_mol": -78.8, "centre": "Ge6", "centre's_charge": 1.77, "centre's_neighbours": [{"atoms": "Ge6–O5", "group": "O(Ge), which leaves", "length_ang": 1.791, "bond_order": 0.7, "charge": -0.93, "hydrogen_bonds_accepted": 1}, {"atoms": "Ge6–O7", "group": "OH", "length_ang": 1.782, "bond_order": 0.75, "charge": -0.86, "hydrogen_bonds_accepted": 1, "angle_from_the_leaving_atom": 109}, {"atoms": "Ge6–O8", "group": "OH", "length_ang": 1.76, "bond_order": 0.82, "charge": -0.88, "hydrogen_bonds_accepted": 0, "angle_from_the_leaving_atom": 107}, {"atoms": "Ge6–O9", "group": "OH", "length_ang": 1.761, "bond_order": 0.82, "charge": -0.88, "hydrogen_bonds_accepted": 0, "angle_from_the_leaving_atom": 112}]}, {"point": "saddle 1", "what": "Between the two ends of its descents, Ge6–O11 forms.", "unstable_mode_per_cm": "107i", "that_mode_mostly_changes": ["Ge6–O11"], "free_energy_at_25_C_kJ_per_mol": {"ωB97M-V": 16.1, "PBE0-D3(BJ)": 15.6, "r²SCAN-D4": 6.6, "LC-ωPBE-D3(BJ)": 23.7, "ωB97M-V in C-PCM": 14.9}, "energy_without_thermal_terms_by_ωB97M-V_kJ_per_mol": -68.2, "centre": "Ge6", "centre's_charge": 1.74, "centre's_neighbours": [{"atoms": "Ge6–O5", "group": "O(Ge), which leaves", "length_ang": 1.791, "bond_order": 0.7, "charge": -0.92, "hydrogen_bonds_accepted": 1}, {"atoms": "Ge6–O7", "group": "OH", "length_ang": 1.789, "bond_order": 0.74, "charge": -0.83, "hydrogen_bonds_accepted": 1, "angle_from_the_leaving_atom": 120}, {"atoms": "Ge6–O8", "group": "OH", "length_ang": 1.769, "bond_order": 0.81, "charge": -0.87, "hydrogen_bonds_accepted": 0, "angle_from_the_leaving_atom": 112}, {"atoms": "Ge6–O9", "group": "OH", "length_ang": 1.818, "bond_order": 0.68, "charge": -0.85, "hydrogen_bonds_accepted": 1, "angle_from_the_leaving_atom": 103}, {"atoms": "Ge6–O11", "group": "OH₂", "length_ang": 2.415, "bond_order": 0.2, "charge": -0.76, "hydrogen_bonds_accepted": 0, "angle_from_the_leaving_atom": 84}]}, {"point": "intermediate 1", "what": "an adduct", "molecules": "Ge₂H₈O₈ + 6 H₂O", "free_energy_at_25_C_kJ_per_mol": {"ωB97M-V": 14.7, "PBE0-D3(BJ)": 13.3, "r²SCAN-D4": 2.5, "LC-ωPBE-D3(BJ)": 21.2, "ωB97M-V in C-PCM": 14.1}, "energy_without_thermal_terms_by_ωB97M-V_kJ_per_mol": -70.1, "centre": "Ge6", "centre's_charge": 1.73, "centre's_neighbours": [{"atoms": "Ge6–O5", "group": "O(Ge), which leaves", "length_ang": 1.805, "bond_order": 0.68, "charge": -0.92, "hydrogen_bonds_accepted": 1}, {"atoms": "Ge6–O7", "group": "OH", "length_ang": 1.8, "bond_order": 0.72, "charge": -0.83, "hydrogen_bonds_accepted": 1, "angle_from_the_leaving_atom": 121}, {"atoms": "Ge6–O8", "group": "OH", "length_ang": 1.784, "bond_order": 0.78, "charge": -0.88, "hydrogen_bonds_accepted": 0, "angle_from_the_leaving_atom": 113}, {"atoms": "Ge6–O9", "group": "OH", "length_ang": 1.842, "bond_order": 0.64, "charge": -0.86, "hydrogen_bonds_accepted": 1, "angle_from_the_leaving_atom": 99}, {"atoms": "Ge6–O11", "group": "OH₂", "length_ang": 2.154, "bond_order": 0.32, "charge": -0.72, "hydrogen_bonds_accepted": 0, "angle_from_the_leaving_atom": 87}]}, {"point": "saddle 2", "what": "Between the two ends of its descents, H28 moves from O12 to O16.", "unstable_mode_per_cm": "380i", "that_mode_mostly_changes": ["O12–H28", "O16–H28"], "free_energy_at_25_C_kJ_per_mol": {"ωB97M-V": 28.6, "PBE0-D3(BJ)": 22.4, "r²SCAN-D4": 8.1, "LC-ωPBE-D3(BJ)": 27.4, "ωB97M-V in C-PCM": 32.0}, "energy_without_thermal_terms_by_ωB97M-V_kJ_per_mol": -42.9, "note": "By ωB97M-V, with the thermal terms, it lies under a neighbouring minimum, and so is no barrier from that side.", "centre": "Ge6", "centre's_charge": 1.72, "centre's_neighbours": [{"atoms": "Ge6–O5", "group": "O(Ge), which leaves", "length_ang": 1.804, "bond_order": 0.68, "charge": -0.95, "hydrogen_bonds_accepted": 0}, {"atoms": "Ge6–O7", "group": "OH", "length_ang": 1.807, "bond_order": 0.73, "charge": -0.89, "hydrogen_bonds_accepted": 0, "angle_from_the_leaving_atom": 115}, {"atoms": "Ge6–O8", "group": "OH", "length_ang": 1.877, "bond_order": 0.59, "charge": -0.86, "hydrogen_bonds_accepted": 1, "angle_from_the_leaving_atom": 96}, {"atoms": "Ge6–O9", "group": "OH", "length_ang": 1.805, "bond_order": 0.72, "charge": -0.88, "hydrogen_bonds_accepted": 0, "angle_from_the_leaving_atom": 122}, {"atoms": "Ge6–O12", "group": "OH", "length_ang": 1.985, "bond_order": 0.45, "charge": -0.76, "hydrogen_bonds_accepted": 2, "angle_from_the_leaving_atom": 85}], "other_changing_bonds": [{"atoms": "O12–H28", "length_ang": 1.279, "bond_order": 0.36}, {"atoms": "O16–H28", "length_ang": 1.148, "bond_order": 0.48}]}, {"point": "intermediate 2", "what": "an adduct", "molecules": "Ge₂H₇O₈⁻ + H₃O⁺ + 5 H₂O", "free_energy_at_25_C_kJ_per_mol": {"ωB97M-V": 40.4, "PBE0-D3(BJ)": 32.6, "r²SCAN-D4": 20.2, "LC-ωPBE-D3(BJ)": 40.9, "ωB97M-V in C-PCM": 46.9}, "energy_without_thermal_terms_by_ωB97M-V_kJ_per_mol": -42.0, "centre": "Ge6", "centre's_charge": 1.72, "centre's_neighbours": [{"atoms": "Ge6–O5", "group": "O(Ge), which leaves", "length_ang": 1.932, "bond_order": 0.5, "charge": -0.92, "hydrogen_bonds_accepted": 1}, {"atoms": "Ge6–O7", "group": "OH", "length_ang": 1.868, "bond_order": 0.62, "charge": -0.93, "hydrogen_bonds_accepted": 0, "angle_from_the_leaving_atom": 176}, {"atoms": "Ge6–O8", "group": "OH", "length_ang": 1.824, "bond_order": 0.68, "charge": -0.86, "hydrogen_bonds_accepted": 1, "angle_from_the_leaving_atom": 89}, {"atoms": "Ge6–O9", "group": "OH", "length_ang": 1.809, "bond_order": 0.72, "charge": -0.89, "hydrogen_bonds_accepted": 0, "angle_from_the_leaving_atom": 90}, {"atoms": "Ge6–O11", "group": "OH", "length_ang": 1.834, "bond_order": 0.64, "charge": -0.81, "hydrogen_bonds_accepted": 2, "angle_from_the_leaving_atom": 88}]}, {"point": "saddle 3", "what": "Between the two ends of its descents, H31 moves from O14 to O5.", "unstable_mode_per_cm": "632i", "that_mode_mostly_changes": ["O14–H31", "O5–H31"], "free_energy_at_25_C_kJ_per_mol": {"ωB97M-V": 31.3, "PBE0-D3(BJ)": 23.3, "r²SCAN-D4": 11.2, "LC-ωPBE-D3(BJ)": 31.3, "ωB97M-V in C-PCM": 33.6}, "energy_without_thermal_terms_by_ωB97M-V_kJ_per_mol": -38.4, "note": "By ωB97M-V, with the thermal terms, it lies under a neighbouring minimum, and so is no barrier from that side.", "centre": "Ge6", "centre's_charge": 1.73, "centre's_neighbours": [{"atoms": "Ge6–O5", "group": "OH(Ge), which leaves", "length_ang": 1.998, "bond_order": 0.43, "charge": -0.85, "hydrogen_bonds_accepted": 0}, {"atoms": "Ge6–O7", "group": "OH", "length_ang": 1.853, "bond_order": 0.64, "charge": -0.93, "hydrogen_bonds_accepted": 0, "angle_from_the_leaving_atom": 176}, {"atoms": "Ge6–O8", "group": "OH", "length_ang": 1.815, "bond_order": 0.69, "charge": -0.85, "hydrogen_bonds_accepted": 1, "angle_from_the_leaving_atom": 86}, {"atoms": "Ge6–O9", "group": "OH", "length_ang": 1.8, "bond_order": 0.74, "charge": -0.88, "hydrogen_bonds_accepted": 0, "angle_from_the_leaving_atom": 89}, {"atoms": "Ge6–O11", "group": "OH", "length_ang": 1.824, "bond_order": 0.66, "charge": -0.81, "hydrogen_bonds_accepted": 2, "angle_from_the_leaving_atom": 86}], "other_changing_bonds": [{"atoms": "O5–H31", "length_ang": 1.197, "bond_order": 0.43}, {"atoms": "O14–H31", "length_ang": 1.223, "bond_order": 0.41}]}, {"point": "intermediate 3", "what": "an adduct", "molecules": "Ge₂H₈O₈ + 6 H₂O", "free_energy_at_25_C_kJ_per_mol": {"ωB97M-V": 24.3, "PBE0-D3(BJ)": 25.0, "r²SCAN-D4": 16.0, "LC-ωPBE-D3(BJ)": 31.1, "ωB97M-V in C-PCM": 24.0}, "energy_without_thermal_terms_by_ωB97M-V_kJ_per_mol": -53.3, "centre": "Ge6", "centre's_charge": 1.74, "centre's_neighbours": [{"atoms": "Ge6–O5", "group": "OH(Ge), which leaves", "length_ang": 2.345, "bond_order": 0.21, "charge": -0.83, "hydrogen_bonds_accepted": 0}, {"atoms": "Ge6–O7", "group": "OH", "length_ang": 1.81, "bond_order": 0.7, "charge": -0.91, "hydrogen_bonds_accepted": 0, "angle_from_the_leaving_atom": 173}, {"atoms": "Ge6–O8", "group": "OH", "length_ang": 1.808, "bond_order": 0.68, "charge": -0.82, "hydrogen_bonds_accepted": 2, "angle_from_the_leaving_atom": 77}, {"atoms": "Ge6–O9", "group": "OH", "length_ang": 1.787, "bond_order": 0.76, "charge": -0.87, "hydrogen_bonds_accepted": 0, "angle_from_the_leaving_atom": 81}, {"atoms": "Ge6–O11", "group": "OH", "length_ang": 1.768, "bond_order": 0.8, "charge": -0.88, "hydrogen_bonds_accepted": 0, "angle_from_the_leaving_atom": 86}], "imaginary_modes_counted_as_real_per_cm": ["52i"]}, {"point": "saddle 4", "what": "Between the two ends of its descents, Ge6–O5 breaks.", "unstable_mode_per_cm": "55i", "that_mode_mostly_changes": ["O5–Ge6"], "free_energy_at_25_C_kJ_per_mol": {"ωB97M-V": 26.2, "PBE0-D3(BJ)": 26.9, "r²SCAN-D4": 17.9, "LC-ωPBE-D3(BJ)": 33.0, "ωB97M-V in C-PCM": 25.7}, "energy_without_thermal_terms_by_ωB97M-V_kJ_per_mol": -53.3, "centre": "Ge6", "centre's_charge": 1.74, "centre's_neighbours": [{"atoms": "Ge6–O5", "group": "OH(Ge), which leaves", "length_ang": 2.355, "bond_order": 0.2, "charge": -0.83, "hydrogen_bonds_accepted": 0}, {"atoms": "Ge6–O7", "group": "OH", "length_ang": 1.809, "bond_order": 0.71, "charge": -0.91, "hydrogen_bonds_accepted": 0, "angle_from_the_leaving_atom": 173}, {"atoms": "Ge6–O8", "group": "OH", "length_ang": 1.808, "bond_order": 0.68, "charge": -0.82, "hydrogen_bonds_accepted": 2, "angle_from_the_leaving_atom": 77}, {"atoms": "Ge6–O9", "group": "OH", "length_ang": 1.787, "bond_order": 0.76, "charge": -0.87, "hydrogen_bonds_accepted": 0, "angle_from_the_leaving_atom": 81}, {"atoms": "Ge6–O11", "group": "OH", "length_ang": 1.768, "bond_order": 0.8, "charge": -0.88, "hydrogen_bonds_accepted": 0, "angle_from_the_leaving_atom": 86}]}, {"point": "the products' complex", "molecules": "2 GeH₄O₄ + 6 H₂O", "free_energy_at_25_C_kJ_per_mol": {"ωB97M-V": 10.4, "PBE0-D3(BJ)": 0.2, "r²SCAN-D4": -2.1, "LC-ωPBE-D3(BJ)": 11.4, "ωB97M-V in C-PCM": 16.1}, "energy_without_thermal_terms_by_ωB97M-V_kJ_per_mol": -64.9, "centre": "Ge6", "centre's_charge": 1.79, "centre's_neighbours": [{"atoms": "Ge6–O5", "group": "OH(Ge), which leaves", "length_ang": 3.709, "bond_order": 0, "charge": -0.85, "hydrogen_bonds_accepted": 1}, {"atoms": "Ge6–O7", "group": "OH", "length_ang": 1.774, "bond_order": 0.79, "charge": -0.86, "hydrogen_bonds_accepted": 0}, {"atoms": "Ge6–O8", "group": "OH", "length_ang": 1.772, "bond_order": 0.77, "charge": -0.85, "hydrogen_bonds_accepted": 1}, {"atoms": "Ge6–O9", "group": "OH", "length_ang": 1.77, "bond_order": 0.78, "charge": -0.86, "hydrogen_bonds_accepted": 1}, {"atoms": "Ge6–O11", "group": "OH", "length_ang": 1.783, "bond_order": 0.75, "charge": -0.83, "hydrogen_bonds_accepted": 1}]}], "barrier": {"at_25_C_kJ_per_mol": {"ωB97M-V": 40.4, "PBE0-D3(BJ)": 39.8, "r²SCAN-D4": 30.1, "LC-ωPBE-D3(BJ)": 40.9, "ωB97M-V in C-PCM": 46.9}, "range_over_the_methods_kJ_per_mol": 16.8, "that_range_as_percent_of_ωB97M-V's_barrier": 42, "by_ωB97M-V_it_runs": "from the separate reactants to intermediate 2", "its_parts_by_ωB97M-V_kJ_per_mol": {"energy_in_a_vacuum": -61.1, "the_continuum": 19.0, "zero_point_energy": 18.6, "thermal_enthalpy": -9.3, "minus_T_times_entropy": 73.1}, "the_same_rise_by_the_structures'_B3LYP-D4_kJ_per_mol": 19.3}, "rates": [{"celsius": 25, "barrier_by_ωB97M-V_kJ_per_mol": 40.4, "log10_of_the_rate_per_second_in_pure_water": {"ωB97M-V": 5.7, "PBE0-D3(BJ)": 5.8, "r²SCAN-D4": 7.5, "LC-ωPBE-D3(BJ)": 5.6, "ωB97M-V in C-PCM": 4.6}}, {"celsius": 80, "barrier_by_ωB97M-V_kJ_per_mol": 53.9, "log10_of_the_rate_per_second_in_pure_water": {"ωB97M-V": 4.9, "PBE0-D3(BJ)": 6.1, "r²SCAN-D4": 7.9, "LC-ωPBE-D3(BJ)": 4.8, "ωB97M-V in C-PCM": 3.9}}, {"celsius": 160, "barrier_by_ωB97M-V_kJ_per_mol": 73.6, "log10_of_the_rate_per_second_in_pure_water": {"ωB97M-V": 4.1, "PBE0-D3(BJ)": 5.0, "r²SCAN-D4": 6.5, "LC-ωPBE-D3(BJ)": 4.0, "ωB97M-V in C-PCM": 3.3}}], "another_path": {"mechanism": "associative: the centre takes a new group, and the bond breaks afterwards", "points": ["the reactants' complex", "saddle 1", "intermediate 1", "saddle 2", "intermediate 2", {"point": "saddle 5", "what": "Between the two ends of its descents, Ge6–O5 breaks and H31 moves from O14 to O5.", "unstable_mode_per_cm": "565i", "that_mode_mostly_changes": ["O5–H31", "O14–H31"], "free_energy_at_25_C_kJ_per_mol": {"ωB97M-V": 36.7, "PBE0-D3(BJ)": 29.4, "r²SCAN-D4": 17.0, "LC-ωPBE-D3(BJ)": 39.0, "ωB97M-V in C-PCM": 38.9}, "energy_without_thermal_terms_by_ωB97M-V_kJ_per_mol": -37.6, "note": "By ωB97M-V, with the thermal terms, it lies under a neighbouring minimum, and so is no barrier from that side.", "centre": "Ge6", "centre's_charge": 1.72, "centre's_neighbours": [{"atoms": "Ge6–O5", "group": "O(Ge), which leaves", "length_ang": 2.029, "bond_order": 0.41, "charge": -0.87, "hydrogen_bonds_accepted": 1}, {"atoms": "Ge6–O7", "group": "OH", "length_ang": 1.852, "bond_order": 0.64, "charge": -0.93, "hydrogen_bonds_accepted": 0, "angle_from_the_leaving_atom": 174}, {"atoms": "Ge6–O8", "group": "OH", "length_ang": 1.814, "bond_order": 0.69, "charge": -0.85, "hydrogen_bonds_accepted": 1, "angle_from_the_leaving_atom": 85}, {"atoms": "Ge6–O9", "group": "OH", "length_ang": 1.804, "bond_order": 0.73, "charge": -0.88, "hydrogen_bonds_accepted": 0, "angle_from_the_leaving_atom": 87}, {"atoms": "Ge6–O11", "group": "OH", "length_ang": 1.808, "bond_order": 0.69, "charge": -0.86, "hydrogen_bonds_accepted": 1, "angle_from_the_leaving_atom": 90}], "other_changing_bonds": [{"atoms": "O5–H31", "length_ang": 1.243, "bond_order": 0.39}, {"atoms": "O14–H31", "length_ang": 1.179, "bond_order": 0.45}]}, "the products' complex"], "barrier_at_25_C_kJ_per_mol": {"ωB97M-V": 40.4, "PBE0-D3(BJ)": 39.8, "r²SCAN-D4": 30.1, "LC-ωPBE-D3(BJ)": 40.9, "ωB97M-V in C-PCM": 46.9}}, "net_reaction": {"about": "That bond's reaction with the neutral reagent, between separate molecules in the continuum with no explicit water, each at 1 mol/L but for water, which is pure. Against eight measured equilibria, ωB97M-V's net reactions are 28 kJ/mol (109%) too favourable for the four in which HF replaces a borate's OH, and 6 (47%) off on average for the rest.", "smiles": "O + [OH][Ge]([OH])([OH])[O][Ge]([OH])([OH])[OH] >> [OH][Ge]([OH])([OH])[OH] + [OH][Ge]([OH])([OH])[OH]", "free_energy_at_25_C_kJ_per_mol": {"ωB97M-V": -7.4, "PBE0-D3(BJ)": -7.2, "r²SCAN-D4": -7.9, "LC-ωPBE-D3(BJ)": -6.9, "CCSD(T)": -6.5, "ωB97M-V in C-PCM": -3.5}, "energy_without_thermal_terms_by_ωB97M-V_kJ_per_mol": 12.1}, "other_saddles_or_held_points": {"about": "These are the structures' own B3LYP-D4 energies, with no thermal terms, above the reactants' complex. None is on the paths above.", "list": [{"between": ["the reactants' complex", "intermediate 2"], "is_a_saddle": true, "energy_kJ_per_mol": 49.0, "changing_bonds_ang": ["Ge–O 2.01", "O–H 1.26", "O–H 1.17"]}]}, "starts_in_the_search": 11266, "series": ["Ge–OGe(OH)₃, with OH or F on the centre, in which what changes is the number of F groups on the centre", "Ge(OH)₃ bound to a bridge or a halogen, in which what changes is the group that leaves", "M(OH)₃–OM(OH)₃, in which what changes is the element M", "Ge(OH)₃–OGe(OH)₃ with each etchant"], "structures_ang": {"the separate cluster": ["O -1.713 0.677 0.645", "Ge -0.489 -0.357 1.429", "O 0.066 0.239 2.997", "O -1.063 -1.975 1.843", "O 0.837 -0.387 0.258", "Ge 0.955 0.186 -1.424", "O 2.352 1.255 -1.607", "O -0.570 0.955 -1.904", "O 1.410 -1.136 -2.508", "H -2.595 0.633 1.051", "H 0.411 1.146 2.950", "H -1.401 -2.460 1.071", "H 2.268 2.072 -1.087", "H -1.192 0.974 -1.143", "H 0.725 -1.821 -2.571"], "the reactants' complex": ["O -0.275 -0.678 -2.217", "Ge -1.308 0.557 -1.455", "O -3.032 0.221 -1.644", "O -1.032 2.093 -2.262", "O -0.870 0.722 0.273", "Ge -0.919 -0.417 1.654", "O 0.161 -1.791 1.309", "O -0.462 0.486 3.094", "O -2.547 -1.022 1.950", "O 2.342 0.196 -1.717", "O 2.584 -0.750 0.774", "O 1.520 2.857 -1.668", "O -0.804 -3.014 -0.919", "O 0.537 3.071 0.838", "O -3.344 -2.189 -0.393", "O 2.201 0.923 2.933", "H -0.428 -1.581 -1.833", "H -3.265 -0.653 -1.240", "H -0.102 2.416 -2.144", "H 1.085 -1.476 1.101", "H 0.516 0.681 3.096", "H -2.921 -1.475 1.152", "H 1.477 -0.197 -1.969", "H 2.165 1.164 -1.713", "H 3.360 -1.330 0.798", "H 2.547 -0.372 -0.151", "H 1.277 3.084 -0.732", "H 1.949 3.641 -2.043", "H -0.379 -2.732 -0.071", "H -0.440 -3.885 -1.141", "H -0.106 3.790 0.931", "H -0.008 2.263 0.702", "H -4.073 -2.820 -0.490", "H -2.516 -2.668 -0.644", "H 2.685 0.540 3.679", "H 2.422 0.347 2.161"], "saddle 1": ["O -0.262 -0.837 -2.398", "Ge -1.014 0.522 -1.531", "O -2.771 0.571 -1.683", "O -0.470 2.035 -2.246", "O -0.488 0.483 0.181", "Ge -0.519 -0.802 1.428", "O -0.236 -2.505 0.960", "O -0.060 -0.198 3.027", "O -2.298 -1.066 1.697", "O 2.414 -0.461 -1.580", "O 1.864 -0.870 1.044", "O 2.181 2.325 -1.645", "O -1.430 -3.083 -1.486", "O 1.127 2.646 0.850", "O 2.318 1.198 2.805", "O -3.675 -1.720 -0.543", "H -0.671 -1.709 -2.125", "H -3.198 -0.247 -1.317", "H 0.504 2.178 -2.135", "H 0.720 -2.654 0.871", "H 0.803 0.278 3.054", "H -2.726 -0.273 2.055", "H 1.543 -0.712 -1.960", "H 2.438 0.518 -1.668", "H 2.096 -0.686 0.094", "H 2.307 -0.182 1.581", "H 1.962 2.593 -0.720", "H 2.758 3.014 -2.007", "H -2.330 -2.742 -1.290", "H -0.983 -3.025 -0.611", "H 0.473 1.934 0.649", "H 0.604 3.446 1.011", "H 2.898 1.608 3.464", "H 1.990 1.915 2.212", "H -3.266 -1.542 0.344", "H -4.602 -1.948 -0.382"], "intermediate 1": ["O -0.252 -0.829 -2.392", "Ge -1.012 0.533 -1.532", "O -2.769 0.575 -1.706", "O -0.463 2.039 -2.261", "O -0.499 0.507 0.177", "Ge -0.413 -0.818 1.400", "O -0.216 -2.537 0.904", "O -0.104 -0.214 3.049", "O -2.216 -1.101 1.650", "O 2.376 -0.485 -1.445", "O 1.720 -0.792 1.106", "O 2.188 2.293 -1.608", "O -1.437 -3.084 -1.520", "O 1.079 2.683 0.853", "O 2.317 1.233 2.770", "O -3.651 -1.706 -0.537", "H -0.673 -1.701 -2.137", "H -3.195 -0.237 -1.324", "H 0.509 2.178 -2.138", "H 0.725 -2.753 0.806", "H 0.749 0.256 3.146", "H -2.636 -0.313 2.028", "H 1.528 -0.735 -1.876", "H 2.423 0.491 -1.562", "H 1.989 -0.659 0.144", "H 2.156 -0.079 1.635", "H 1.951 2.589 -0.696", "H 2.799 2.954 -1.966", "H -2.335 -2.742 -1.319", "H -0.986 -3.026 -0.646", "H 0.431 1.966 0.648", "H 0.551 3.482 1.006", "H 3.149 1.538 3.163", "H 1.986 1.953 2.180", "H -3.196 -1.535 0.333", "H -4.572 -1.925 -0.333"], "saddle 2": ["O 0.323 -1.616 -2.721", "Ge -0.428 -0.508 -1.564", "O -1.686 -1.332 -0.599", "O -1.223 0.740 -2.527", "O 0.763 0.290 -0.538", "Ge 1.407 -0.068 1.108", "O 3.139 0.371 1.375", "O 1.740 -1.890 0.799", "O 0.332 -0.571 2.468", "O -2.829 0.357 1.209", "O 0.178 -4.225 -1.969", "O 1.009 1.841 1.482", "O -0.897 3.206 -1.386", "O -0.406 -3.413 0.569", "O 1.690 3.482 -0.646", "O -1.305 2.478 1.136", "H 0.262 -2.573 -2.453", "H -1.324 -2.125 -0.121", "H -1.117 1.645 -2.139", "H 3.687 -0.429 1.338", "H 2.235 -2.020 -0.024", "H -0.062 0.202 2.898", "H -2.788 -0.065 2.081", "H -2.434 -0.302 0.581", "H -0.087 -4.098 -1.027", "H -0.574 -4.672 -2.386", "H 1.347 2.143 2.340", "H -0.220 2.167 1.346", "H 0.070 3.392 -1.248", "H -1.281 4.000 -1.789", "H -0.641 -3.872 1.388", "H 0.426 -2.884 0.754", "H 2.316 3.019 -1.222", "H 1.569 2.884 0.130", "H -1.298 2.795 0.187", "H -1.893 1.653 1.172"], "intermediate 2": ["O -1.967 1.662 -1.990", "Ge -1.735 0.099 -1.193", "O -0.683 -0.858 -2.273", "O -3.342 -0.638 -1.048", "O -1.010 0.312 0.407", "Ge -1.047 -0.837 1.961", "O -0.950 -1.986 3.431", "O -2.710 -1.393 1.461", "O -0.894 0.618 3.027", "O 1.742 0.337 -2.479", "O 0.410 -1.703 1.260", "O 2.601 -0.558 0.039", "O -0.037 -3.135 -1.023", "O 0.393 2.424 0.498", "O 2.663 1.730 1.402", "O 0.614 2.743 -2.065", "H -1.112 2.133 -2.123", "H -0.472 -1.750 -1.873", "H -3.374 -1.035 -0.143", "H -1.504 -1.667 4.159", "H -3.001 -2.126 2.025", "H -1.050 1.439 2.537", "H 0.877 -0.150 -2.509", "H 2.344 -0.272 -0.867", "H 0.742 -2.336 1.917", "H 2.225 0.080 -3.279", "H 2.725 0.843 0.939", "H 1.790 -0.966 0.424", "H -0.801 -3.717 -0.887", "H 0.105 -2.686 -0.152", "H -0.172 1.552 0.488", "H 1.316 2.183 0.903", "H 0.536 2.658 -0.479", "H 2.633 1.528 2.351", "H 1.148 1.952 -2.342", "H 0.996 3.519 -2.501"], "saddle 3": ["O -1.947 1.681 -2.017", "Ge -1.728 0.115 -1.235", "O -0.673 -0.857 -2.286", "O -3.326 -0.613 -1.034", "O -0.988 0.333 0.383", "Ge -1.021 -0.838 2.001", "O -0.936 -1.979 3.459", "O -2.680 -1.341 1.466", "O -0.840 0.634 3.022", "O 1.764 0.342 -2.491", "O 0.413 -1.688 1.260", "O 2.617 -0.553 0.028", "O -0.061 -3.123 -1.024", "O 0.318 2.366 0.521", "O 2.680 1.709 1.488", "O 0.592 2.751 -2.114", "H -1.084 2.144 -2.153", "H -0.473 -1.749 -1.878", "H -3.342 -0.993 -0.120", "H -1.483 -1.659 4.191", "H -2.994 -2.083 2.007", "H -0.988 1.458 2.535", "H 0.903 -0.148 -2.525", "H 2.363 -0.257 -0.875", "H 0.762 -2.327 1.903", "H 2.255 0.079 -3.284", "H 2.742 0.847 0.991", "H 1.802 -0.953 0.408", "H -0.831 -3.696 -0.888", "H 0.085 -2.675 -0.155", "H -0.321 1.325 0.457", "H 1.216 2.161 0.928", "H 0.486 2.636 -0.421", "H 2.640 1.463 2.425", "H 1.141 1.969 -2.378", "H 0.935 3.519 -2.595"], "intermediate 3": ["O -1.982 1.998 -1.528", "Ge -1.683 0.362 -0.954", "O -0.776 -0.518 -2.211", "O -3.264 -0.372 -0.645", "O -0.756 0.322 0.575", "Ge -1.178 -1.034 2.441", "O -1.668 -2.180 3.753", "O -1.731 -2.070 1.066", "O -2.200 0.361 2.891", "O 1.537 0.786 -2.829", "O 0.563 -0.951 2.739", "O 2.543 -1.070 -0.954", "O 0.205 -2.641 -0.823", "O 0.740 2.444 0.918", "O 0.515 3.087 -1.776", "O 2.483 0.394 1.293", "H -1.130 2.485 -1.676", "H -0.411 -1.364 -1.841", "H -3.119 -1.126 -0.036", "H -1.489 -1.825 4.637", "H -2.151 -2.878 1.407", "H -2.113 1.069 2.233", "H 0.671 0.311 -2.757", "H 1.764 -1.663 -0.880", "H 1.127 -0.403 2.140", "H 1.797 0.727 -3.761", "H 0.720 3.907 -2.250", "H 2.300 -0.432 -1.660", "H 0.145 -3.558 -1.131", "H -0.454 -2.551 -0.093", "H -0.218 1.163 0.739", "H 1.540 1.880 1.031", "H 0.775 2.782 -0.005", "H 0.985 2.360 -2.255", "H 3.339 0.346 1.743", "H 2.574 -0.148 0.460"], "saddle 4": ["O -1.980 2.001 -1.532", "Ge -1.685 0.367 -0.950", "O -0.786 -0.523 -2.206", "O -3.272 -0.356 -0.638", "O -0.753 0.331 0.575", "Ge -1.176 -1.042 2.441", "O -1.668 -2.193 3.748", "O -1.726 -2.070 1.058", "O -2.198 0.353 2.893", "O 1.529 0.779 -2.829", "O 0.565 -0.958 2.738", "O 2.544 -1.064 -0.949", "O 0.213 -2.643 -0.823", "O 0.744 2.454 0.915", "O 0.519 3.087 -1.782", "O 2.481 0.399 1.298", "H -1.127 2.486 -1.681", "H -0.418 -1.367 -1.834", "H -3.132 -1.113 -0.034", "H -1.495 -1.840 4.634", "H -2.151 -2.877 1.394", "H -2.109 1.062 2.236", "H 0.664 0.304 -2.751", "H 1.765 -1.657 -0.877", "H 1.126 -0.405 2.143", "H 1.785 0.714 -3.762", "H 0.726 3.904 -2.259", "H 2.301 -0.427 -1.656", "H 0.157 -3.559 -1.133", "H -0.445 -2.556 -0.092", "H -0.217 1.173 0.737", "H 1.541 1.887 1.034", "H 0.783 2.785 -0.011", "H 0.985 2.356 -2.261", "H 3.337 0.351 1.750", "H 2.574 -0.142 0.465"], "the products' complex": ["O -1.186 1.445 -2.852", "Ge -1.194 0.388 -1.442", "O 0.156 -0.764 -1.611", "O -2.760 -0.456 -1.362", "O -1.122 1.250 0.107", "Ge 0.395 -1.445 2.154", "O 0.156 -2.404 3.627", "O 0.066 -2.311 0.644", "O -0.728 -0.099 2.402", "O 2.518 0.428 -2.262", "O 2.098 -0.953 1.965", "O 2.966 1.190 0.382", "O 1.193 2.749 -2.787", "O 0.899 2.954 0.013", "O -2.574 -2.615 0.437", "O -3.218 -1.317 2.815", "H -0.341 1.966 -2.912", "H 0.228 -1.347 -0.812", "H -3.045 -0.801 -2.225", "H 0.769 -3.156 3.685", "H -0.918 -2.507 0.564", "H -0.885 0.402 1.554", "H 1.702 -0.105 -2.089", "H 2.946 0.870 -0.547", "H 2.527 -0.775 2.819", "H 3.070 -0.099 -2.858", "H -2.728 -1.907 -0.226", "H 2.637 0.434 0.914", "H 1.519 3.319 -3.499", "H 1.806 1.974 -2.742", "H -0.370 1.924 0.105", "H 1.662 2.361 0.235", "H 0.989 3.086 -0.955", "H -2.889 -2.219 1.284", "H -2.399 -0.775 2.763", "H -3.946 -0.686 2.711"], "saddle 5": ["O -3.538 -0.267 -0.853", "Ge -1.870 0.324 -0.947", "O -1.988 1.886 -1.763", "O -0.834 -0.730 -1.947", "O -1.171 0.489 0.680", "Ge -1.300 -0.758 2.276", "O -1.598 -1.911 3.694", "O -2.632 -1.559 1.340", "O -1.523 0.723 3.280", "O 1.375 0.538 -2.940", "O 0.383 -1.344 1.967", "O 2.828 -1.048 -1.155", "O 0.552 -2.533 -0.475", "O 0.609 2.128 0.761", "O 0.594 2.855 -1.799", "O 2.467 0.330 1.115", "H -3.557 -0.859 -0.066", "H -1.108 2.328 -1.838", "H -0.390 -1.445 -1.413", "H -0.924 -1.800 4.381", "H -2.993 -2.301 1.850", "H -1.510 1.519 2.726", "H 0.536 0.066 -2.702", "H 2.121 -1.706 -0.976", "H 1.028 -0.652 1.695", "H 1.470 0.448 -3.901", "H 0.928 3.683 -2.173", "H 2.440 -0.474 -1.853", "H 0.451 -2.228 0.464", "H 0.340 -3.478 -0.481", "H -0.270 1.343 0.736", "H 1.422 1.556 0.899", "H 0.673 2.491 -0.169", "H 1.000 2.112 -2.316", "H 2.705 -0.150 0.271", "H 3.281 0.424 1.631"]}, "run_times": ["search by a learned potential (OrbMol-v2) plus a model of solvation (36 atoms): 689 s on 32 vCPUs (Intel Xeon).", "convergence of saddles, with the descents to their ends, by B3LYP-D4 in C-PCM water, in PySCF, 6 runs (36 atoms): 976 to 1,615 s each on 16 vCPUs (AMD EPYC).", "relaxation of the lowest candidates by B3LYP-D4 in C-PCM water, in PySCF, 5 runs (36 atoms): 695 to 1,047 s each on 16 vCPUs (AMD EPYC, Intel Xeon).", "vibrations by B3LYP-D4 in C-PCM water, in PySCF, 20 runs (36 atoms): 831 to 1,755 s each on 32 vCPUs (AMD EPYC, Intel Xeon).", "search by a learned potential (OrbMol-v2) plus a model of solvation, 2 runs (15 to 21 atoms): 130 to 900 s each on 16 vCPUs (AMD EPYC).", "relaxation of the lowest candidates by B3LYP-D4 in C-PCM water, in PySCF (15 atoms): 366 s on 8 vCPUs (Intel Xeon).", "vibrations by B3LYP-D4 in C-PCM water, in PySCF, 2 runs (15 to 21 atoms): 243 to 256 s each on 16 vCPUs (AMD EPYC).", "relaxation of the lowest candidates by B3LYP-D4 in C-PCM water, in PySCF, 3 runs (3 to 21 atoms): 17 to 242 s each on 4 vCPUs (AMD EPYC, Intel Xeon).", "search by a learned potential (OrbMol-v2) plus a model of solvation, 2 runs (3 to 9 atoms): 10 to 198 s each on 4 vCPUs (AMD EPYC, Intel Xeon).", "vibrations by B3LYP-D4 in C-PCM water, in PySCF, 2 runs (3 to 9 atoms): 7 to 126 s each on 4 vCPUs (AMD EPYC).", "def2-TZVPD single points in PySCF, in four functionals in SMD water, and in ωB97M-V also in C-PCM and a vacuum, 10 runs (36 atoms): 591 to 1,281 s each on 16 vCPUs (AMD EPYC, Intel Xeon).", "def2-TZVPD single points in PySCF, in four functionals in SMD water, and in ωB97M-V also in C-PCM and a vacuum, 4 runs (3 to 21 atoms): 18 to 336 s each on 4 vCPUs (AMD EPYC)."]}